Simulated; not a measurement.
{"formula": "Ba3Sr2Ca4Mg3Si6O24", "space_group": "P3", "property": "spin–orbit splittings at the band edges", "method": {"name": "r²SCAN with spin–orbit coupling", "program": "dft", "known_error": "In our tests on 11 semiconductors with no atom heavier than tellurium, r²SCAN's split-off energies were typically 5% under the measured ones (in Carrier and Wei, arXiv:cond-mat/0403409), while its gaps are usually too narrow, and its spin splittings have had only one test against measurement (Sakano et al., arXiv:1205.3005)."}, "notes": ["The bands, and so the gap, were made self-consistent with spin–orbit coupling, with no atom moved.", "Coordinates of k are in the reciprocal axes of the conventional cell.", "The remaining notes are on the crystal's structure and ground state.", "The gap in r²SCAN is typically 20 to 30% too narrow, by our tests."], "values": {"r²SCAN_gap_without_the_coupling_eV": 5.89, "r²SCAN_gap_with_the_coupling_eV": 5.89, "valence_top_at": "near k = (0.67, −0.33, 0.08)", "conduction_bottom_at": "Γ", "valence_spin_splitting_meV": 2, "conduction_spin_splitting_meV": 0, "conduction_spin_splitting_coefficient_α_eV_Å": "under 0.05"}, "structure": {"cell": {"a": 5.449, "c": 20.647}, "sites": [["Ba", "1a", 0, 0, 0], ["Ba", "1a", 0, 0, 0.3302], ["Ba", "1a", 0, 0, 0.6644], ["Sr", "1b", "1/3", "2/3", 0.5495], ["Sr", "1b", "1/3", "2/3", 0.8856], ["Ca", "1b", "1/3", "2/3", 0.2184], ["Ca", "1c", "2/3", "1/3", 0.1121], ["Ca", "1c", "2/3", "1/3", 0.4425], ["Ca", "1c", "2/3", "1/3", 0.7766], ["Mg", "1a", 0, 0, 0.1661], ["Mg", "1a", 0, 0, 0.4961], ["Mg", "1a", 0, 0, 0.8317], ["Si", "1b", "1/3", "2/3", 0.0773], ["Si", "1b", "1/3", "2/3", 0.4047], ["Si", "1b", "1/3", "2/3", 0.741], ["Si", "1c", "2/3", "1/3", 0.2556], ["Si", "1c", "2/3", "1/3", 0.5881], ["Si", "1c", "2/3", "1/3", 0.9234], ["O", "1b", "1/3", "2/3", 0], ["O", "1b", "1/3", "2/3", 0.3272], ["O", "1b", "1/3", "2/3", 0.6637], ["O", "1c", "2/3", "1/3", 0.0013], ["O", "1c", "2/3", "1/3", 0.3335], ["O", "1c", "2/3", "1/3", 0.666], ["O", "3d", 0.1147, 0.3549, 0.1088], ["O", "3d", 0.1204, 0.3531, 0.7726], ["O", "3d", 0.123, 0.3534, 0.4369], ["O", "3d", 0.3502, 0.1978, 0.5558], ["O", "3d", 0.3499, 0.1989, 0.8913], ["O", "3d", 0.3551, 0.2391, 0.2238]], "relaxed_in": "r²SCAN", "starting_structure": "a calculated one from the Materials Project"}, "ground_state": {"method": "r²SCAN", "program": "dft", "energy_above_hull_meV_per_atom": 5, "magnetic_order": "none"}, "notes_on_the_results": {"notes": ["Without the coupling, neither edge is a threefold level that lies clear of the other bands, so no split-off energy is given.", "Spins at the valence edge: the band's two branches lie 1.6 meV apart. The edge is a valley away from the k-points at which time reversal makes them meet, so it has no linear coefficient.", "Spins at the conduction edge: the band's two branches lie within 1 meV of each other. Near Γ they have no splitting that is linear in k, or one with a coefficient under 0.05 eV Å."]}, "run_times": {"this_property": ["r²SCAN+SOC single point with band energies (42 atoms, 36 k-points, with a search for the band edges over many further k-points): 2.8 min on 16 vCPUs (AMD EPYC)."]}}